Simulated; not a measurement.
{"formula": "Ba3Cu2Ag4", "space_group": "C2/m", "property": "orbital make-up of the electronic states", "method": {"name": "r²SCAN, with Löwdin's projections of the states", "program": "our DFT code", "known_error": "In our tests on 61 crystals, our DFT code and VASP agreed within 0.05 eV on a centre and 1 point on a share nine times in ten, but another choice of orbitals often changes a share by 10 to 60% of itself, and typically moves a centre by 0.1 eV, or by 0.3 for an early metal's d and 0.7 for a metal's p."}, "notes": ["Our DFT code projects the states on free atoms' orbitals, made orthogonal by Löwdin's method, and our own script averages over energy, so counts and shares are approximate.", "A shell's centre is the mean energy of the middle 80% of its filled states, over all its element's atoms, and its marks are the means around their 10% and 90% points. Its count includes its share of the bonds, so a formally empty shell has one too.", "Energies are from the Fermi level, and states are counted down to −12 eV, or −17 for Ba 5p. A shell may have gaps between its marks, so its centre is a mean and needn't be a level. Weight in a distant band can pull a mark far out, and the centre too.", "Densities of states are of both spins, and are converged to about 5%, except beside narrow peaks and in dips. Those at the Fermi level are averaged over about 0.1 eV, so beside a steep edge they take in its tail.", "The empty d shell of Ba is projected on for the shares, and not for the counts.", "The d shell of Ba is wide enough to take in part of the neighbours' states, so its weight at the Fermi level can be too high.", "These states are calculated without spin–orbit coupling, which would split Ba 5p."], "caution": "Some of these results are doubtful; see the notes after them.", "structure": {"cell": {"a": 12.029, "b": 4.682, "c": 9.261, "beta": 103.94}, "sites": [["Ba", "2a", 0, 0, 0], ["Ba", "4i", 0.3328, 0, 0.3364], ["Cu", "4i", 0.3913, 0, 0.7207], ["Ag", "4i", 0.0576, 0, 0.3819], ["Ag", "4i", 0.282, 0, 0.9351]], "relaxed_in": "r²SCAN", "starting_structure": "a calculated one from the Alexandria database"}, "values": {"filled_shells": {"Ba 5p": {"electrons_per_atom": 6.0, "centre_eV": -14.16, "lower_mark_eV": -14.3, "upper_mark_eV": -14.0}, "Cu 3d": {"electrons_per_atom": 9.9, "centre_eV": -2.62, "lower_mark_eV": -3.2, "upper_mark_eV": -2.4}, "Ag 4d": {"electrons_per_atom": 9.9, "centre_eV": -5.09, "lower_mark_eV": -5.6, "upper_mark_eV": -4.4}}, "states_at_the_fermi_level_per_eV_per_atom": 0.37, "mean_states_per_eV_per_atom_in_ranges_from_the_fermi_level": {"−1.5 to 0 eV": 0.31, "−0.3 to 0 eV": 0.28, "0 to 0.3 eV": 0.53, "0 to 1.5 eV": 0.85}, "shares_at_the_fermi_level_percent": {"Ba 5d": 48, "Ag 4d": 3, "Cu 3d": 3, "the rest": 47}, "states_at_the_fermi_level_per_eV_per_atom_of_its_element": {"Ba 5d": 0.53, "Cu 3d": 0.043, "Ag 4d": 0.023}}, "ground_state": {"method": "r²SCAN", "program": "our DFT code", "energy_above_hull_meV_per_atom": 36, "magnetic_order": "none"}, "notes_on_the_results": {"notes": ["Within 1.5 eV of the Fermi level the density of states, per eV and atom and averaged over about 0.1 eV, is highest (1.43) at +1.30 eV. Within 1.5 eV of the Fermi level it is lowest (0.23) at −0.30 eV.", "The rest of the states lies in shells that aren't named, such as most elements' outer s, or in no orbital, as between the atoms. At the Fermi level it is so large that the named shells are a poor description. Most metals' empty p shells aren't projected on, so their neighbours' counts and shares take in part of that weight."]}, "run_times": {"this_property": ["Our DFT code, r²SCAN single point with density of states, 2 runs (9 atoms, 256 k-points, 1,800-point k-mesh for the density of states): 43 to 75 s each on 16 vCPUs (AMD EPYC).", "Of these, the runs added for the analysis of the shells (methods run: r²SCAN) used 11 vCPU-minutes.", "Of these, the runs added for the analysis of the Fermi level (methods run: r²SCAN) used 20 vCPU-minutes.", "A calculation may also rest on runs that weren't added for it."]}}